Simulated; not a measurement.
{"material": "amorphous C₈₃H₁₇ at 1.867 g/cm³", "nominal_atomic_percent": {"C": 83.0, "H": 17.0}, "how_its_cells_were_made": "Learned potentials (NEPs) cooled 6 melts of about 115 atoms (starting temperature 4000 K) at 35 to 560 K/ps, at the stated density. Of several coolings of each, the amorphous one of lowest energy was annealed by the learned potential PET-MAD. The amorphous ones were 5 from NEP89. VASP, in r²SCAN+rVV10 without spin, then relaxed each glass's atoms at 0 K. Springs hindered gas molecules from forming while it was hot. The density is an input. So fast a quench leaves far more dangling bonds than a real film has, and the composition may really crystallise or unmix.", "remarks": ["Some of these results are doubtful; see the notes after them."], "cell": "Number 4 of 5. One cell's values scatter about the glass's.", "atoms_in_the_cell": {"C": 92, "H": 18}, "structure": {"method": "A learned potential's quench, last relaxed in r²SCAN+rVV10 by our DFT code.", "cubic_cell_side_angstrom": 9.997, "positions_angstrom": {"C": [[2.95, 9.74, 1.38], [1.34, 5.49, 3.68], [6.69, 5.55, 9.81], [8.54, 7.81, 8.08], [8.77, 3.6, 6.82], [3.85, 4.43, 6.17], [4.74, 0.16, 4.79], [8.49, 2.64, 8.95], [7.09, 1.86, 7.15], [2.65, 9.35, 2.72], [1.9, 2.85, 6.9], [5.99, 0.9, 5.23], [0.71, 1.08, 8.14], [8.97, 0.65, 1.59], [7.79, 2.54, 4.87], [5.03, 8.96, 7.09], [6.5, 5.37, 8.44], [7.49, 1.79, 8.49], [5.12, 4.76, 6.67], [8.22, 6.89, 6.94], [4.9, 0.51, 7.23], [9.34, 8.17, 1.7], [8.71, 9.34, 2.1], [7.69, 9.41, 3.06], [8.14, 7.06, 3.47], [0.05, 8.27, 7.94], [1.96, 1.46, 2.66], [1.01, 1.07, 5.64], [5.37, 6.63, 4.31], [9.27, 5.82, 6.82], [0.06, 5.73, 8.04], [5.92, 4.75, 0.76], [9.09, 2.44, 0.23], [3.98, 2.99, 1.19], [3.05, 3.67, 7.08], [6.21, 5.42, 6.11], [1.85, 6.61, 3.19], [1.79, 0.23, 3.41], [9.45, 8.11, 0.24], [3.55, 8.41, 3.38], [2.56, 2.58, 9.15], [9.32, 7.1, 2.64], [7.01, 1.43, 4.43], [0.53, 6.12, 2.53], [9.77, 4.67, 8.92], [3.08, 3.68, 2.27], [0.92, 6.96, 8.1], [5.4, 4.64, 8.07], [0.58, 5.6, 1.11], [4.86, 3.95, 0.37], [9.0, 3.68, 8.21], [1.87, 3.17, 4.46], [1.13, 0.02, 4.69], [8.99, 4.72, 5.99], [8.5, 7.32, 9.54], [0.12, 0.38, 9.31], [1.58, 2.18, 8.15], [2.05, 4.63, 4.53], [0.76, 8.8, 5.39], [7.18, 8.18, 3.56], [6.47, 5.83, 4.76], [7.5, 0.83, 3.29], [8.43, 3.46, 3.94], [6.9, 6.16, 7.22], [2.31, 1.15, 1.24], [3.33, 5.09, 4.99], [3.52, 9.02, 0.41], [2.22, 2.74, 3.15], [9.48, 1.1, 0.4], [0.36, 9.1, 6.71], [4.65, 8.19, 8.25], [5.81, 7.93, 3.94], [3.99, 8.61, 9.29], [3.97, 6.23, 4.35], [3.43, 3.48, 8.44], [3.15, 7.07, 3.51], [7.76, 5.92, 4.22], [2.95, 2.2, 0.42], [8.36, 1.58, 2.46], [7.65, 6.47, 0.25], [0.04, 9.01, 9.27], [9.14, 3.47, 1.2], [7.88, 2.66, 6.28], [1.51, 2.39, 5.61], [8.58, 4.74, 4.63], [8.66, 2.99, 2.54], [4.13, 9.77, 6.18], [0.57, 0.49, 6.88], [4.75, 8.9, 3.92], [6.0, 1.17, 6.57], [4.57, 4.01, 8.98], [9.82, 4.64, 0.48]], "H": [[3.06, 9.61, 6.26], [7.77, 6.49, 1.32], [1.54, 7.04, 8.99], [0.82, 7.81, 4.96], [1.62, 6.9, 7.26], [7.03, 1.07, 9.16], [4.06, 0.9, 4.35], [1.36, 0.91, 0.76], [2.46, 4.4, 1.73], [1.25, 6.17, 0.49], [3.74, 4.25, 2.92], [6.16, 6.99, 7.42], [7.91, 8.7, 8.02], [8.08, 7.5, 6.05], [4.64, 2.29, 1.72], [4.46, 0.84, 8.17], [6.21, 4.82, 1.81], [5.95, 8.67, 6.58]]}}, "density": {"method": "It's an input.", "g_per_cm3": 1.87}, "pressure": {"method": "The static pressure at that density, in r²SCAN+rVV10 by our DFT code.", "known_error": "It was within 1.5 GPa of VASP's in 19 films. It depends on the quench, and isn't a prediction of a deposited film's stress.", "gpa": -0.5}, "thermal_conductivity": {"method": "Calculated by the harmonic theory of Allen and Feldman, in r²SCAN+rVV10 without spin, by our plane-wave PAW DFT code. That relaxed the cell's atoms again at its volume, to 0.003 eV/Å, and found its force constants by perturbation theory, at 500 eV and the k-point (¼, ¼, ¼). They were interpolated to 4×4×4 wavevectors. The long-ranged forces of the Born charges are left out in this cell, where the filled and empty levels at that k-point, which may be a defect's, lie within 0.5 eV, and the levels there are smeared by 0.05 eV. A mode's diffusivity sums its couplings to the others by the heat flux, and we gave that sum's delta function a Gaussian's standard deviation of 2.7 meV, which is four spacings of the lower half of the modes. The modes have Bose–Einstein statistics, and the structure is frozen at every temperature. Anharmonicity, the long free paths of sound waves, any electrons' heat and a film's interfaces are left out.", "known_error": "It failed its check, and can read far too low. For 17 films of silicon nitride, silicon and carbon at room temperature, it gave a median 0.7 of the measured value, and 0.4 to 1.0 for eight in ten. It told them apart no better than one constant does. Hydrogenated silicon came out at a third of the measured value, and a bulk diamond-like carbon at under a tenth. Three carbon films read 0.8 to 1.5 at room temperature, and 0.4 to 0.9 at 100 K.", "at_300_k_w_per_m_k": 1.33, "along_x_y_and_z_at_300_k_w_per_m_k": [0.909, 1.43, 1.64], "by_temperature_w_per_m_k": {"100 K": 0.38, "150 K": 0.642, "200 K": 0.896, "250 K": 1.13, "300 K": 1.33, "400 K": 1.64, "500 K": 1.85, "600 K": 2.0}}, "notes_on_the_results": {"remarks": ["1 of the 6 melts ended with crystallites or stacked layers, and is left out."]}, "run_times": ["r²SCAN+rVV10 relaxation, perturbation theory and Allen–Feldman sums in our DFT code (110 atoms): 422 s on 16 vCPUs (AMD EPYC)."]}